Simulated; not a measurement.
{"film": "amorphous Ga₂O₃", "defect": "one H in an oxygen vacancy", "method": "Plane-wave PAW DFT in our DFT code, at the one k-point (¼, ¼, ¼) and at the film's own fixed lattice. r²SCAN found the structures, with the middle of a smooth cutoff at 330 eV in the searches and then at 540 eV. HSE06, DD-PBE0 and HISS are single points at those structures, at 510 eV. DD-PBE0 has 1/ε∞ = 0.307 of exact exchange, by the film's calculated ε∞, and HISS is a double range-separated hybrid. An even number of electrons was relaxed without spin, and then tested for a lower magnetic state in r²SCAN, but in the hybrids only at saddles with a narrow gap. \"HSE06, relaxed\" is no single point, but has each structure converged again in HSE06. At each charge DFT relaxed starting structures about the site, and for a full shell that stayed there a learned potential proposed more. The lowest form at the site was taken, which needn't be the lowest in the cell. Where hops were searched, it then settled, step by step, into any lower minimum that it reaches with its electrons kept, either over less than 0.2 eV or, if that minimum is no hop away, by a way no higher than its lowest hop. Values are for the settled form unless they say otherwise. Only forms with the H on metal were searched, and a hydroxyl beside trapped electrons may lie lower. Further electrons count as the defect's if a metal within 4.2 Å of the H has a good share of them, so their trap may be a new bond beside it. Some starts at −1 moved metals or an O by 1 to 3 Å to make room for one, and how fast such a form arises is unknown. The learned potential followed up only the first round of those starts, and only where that gave a new or lower form. A formation energy has the Fermi level at the conduction edge, counts O from ½O₂ and H from ½H₂ at rest, and has Kumagai and Oba's correction for a charge's images. A level (q/q′) is the Fermi level at which those charges tie. Levels are counted from the same method's conduction edge in the perfect cell, with its atoms at rest, so a negative one is in the gap and a positive one in the band. A hop moves an O or H by over 1.5 Å to another site, or changes what an H is bonded to. It keeps any trapped electrons at every minimum and saddle on its way, and in r²SCAN has a barrier back of at least 0.15 eV. Its barrier is r²SCAN's highest saddle over the start, with no zero-point energy or correction for images. Where it has several, those within 0.1 eV of that one were tested too, and some lower ones, as where its prefactor is large. Its rate adds the waiting time over any of them that lengthens the wait by a quarter or more in some method. An untested one may still be the slowest. A rate is along that one way, and counts no time in any minimum but the start. A hop's end may fall further. A single hop may be undone, so these aren't the activation energies of diffusion. Rates are from harmonic transition-state theory with quantum modes and no thermal expansion, times Skodje and Truhlar's tunnelling factor for a parabolic barrier. A prefactor is one saddle's rate divided by exp(−barrier/kT), so it includes the zero-point energy, which the barrier leaves out. Every method's rate has r²SCAN's prefactor, in which any other mode within 15 cm⁻¹ of zero counts as 15. A site that has no such form, as one that traps nothing, has no value. A hop is a site's lowest of its sort in r²SCAN, even where the defect would sooner ionise. A site has no value where none of that sort was converged, and may have none where its search suggests a lower one, so those that have one needn't be typical. Nor has it one in a method in which the hop is shallow, with a filled level at its start or a counted saddle over the conduction edge or within 0.3 eV of it. Two sites of a cell that give the same values, as where they lead to one form, count once. Each quantity is over the sites that have it in all the methods shown, and a method that lacks over a fifth of its sites isn't shown. Sites are grouped by the metals about the vacant site, the hydroxyl's O or the hydride, and for a level about the O that was taken out.", "film's_making": "The film is modelled by 8 cubic, periodic and stoichiometric cells of 180 atoms, with no surface and no hydrogen of their own. A learned potential cooled each from a melt, at 10 K/ps from 1,900 to 700 K, at no pressure. r²SCAN relaxed the cells to zero pressure, though a cube keeps a shear stress of about 1 GPa, and aged them: it put a vacancy (neutral, and +2) or a proton at each O, or a hydride beside each metal atom, relaxed, undid that and relaxed again, and kept any form that was over 0.04 eV lower with no O–O or metal–metal bond. A wider search can still find lower ones. A sputtered or ALD film isn't made so, and its structure may differ.", "known_errors": {"levels": "At 34 sites r²SCAN's search was repeated with twice the effort and another seed. Of their 60 forms, 49 kept their energy within 0.05 eV. Seven came out lower, by up to 0.4 eV (about 30% of r²SCAN's gap), and four higher, by up to 0.75. Forms in five compositions were relaxed again in cells eight times as large, in r²SCAN at the lower cutoff and with no new search. Some bare vacancies then gave their electrons to the band, and fell by 0.4 to 1.5 eV (30% of r²SCAN's gap or more), so the small cell can hold forms that a film wouldn't. They were all three neutral ones whose filled level lay within 0.3 eV of the conduction edge, three of 13 from there to 0.7, and seven of nine at +1 within 0.6, but none of 13 deeper forms. With electrons kept at the defect, 39 levels moved by 0.05 eV (root mean square; 4% of that gap), and 81 formation energies by 0.06, but 20 others, in which more than five atoms move over 0.5 Å, by 0.18 (15%). At the same structures, 16 r²SCAN levels differed in VASP by 0.04 eV, and 40 formation energies by 0.07 (root mean squares; 3 and 5% of the gap). From each method's conduction edge, 29 levels lay on average 0.57 eV higher in r²SCAN than in the RPA with G₀W₀'s edge, and 0.40 higher in HSE06 (19 and 14% of G₀W₀'s gap). DD-PBE0's and HISS's differed from the RPA's by 2 and 5% of it (root mean squares), though their gaps are 17% wider. Those tests were made before starts that rearrange the film were added at −1. With about twice the starts, that form's energy then stayed within 0.05 eV at 11 of 16 sites, fell at two, by up to 0.7 eV (about half of r²SCAN's gap), and rose at three, by up to 0.5. In cells eight times as large, 20 forms with two electrons trapped beside one H were relaxed again too. Five of the nine whose filled level lay over r²SCAN's conduction edge or within 0.3 eV of it gave them to the band, but none of 11 deeper ones. With their electrons kept, their levels moved by 0.05 eV (root mean square; 3% of r²SCAN's gap). ", "hops": "At 34 sites r²SCAN's search was repeated with twice the effort and another seed. Of their 50 lowest barriers, 37 stayed within 0.05 eV. The rest moved by a median of 24%, and three several-fold, mostly as the defect began in another form. At the full cutoff and with opposite finite differences, 12 hops' r²SCAN prefactors moved by 0.08 of a decade (root mean square; 20%), but the harmonic approximation itself wasn't tested. Converged again in cells eight times as large, in r²SCAN at the lower cutoff, 61 barriers moved by 0.10 eV (root mean square; 12% of their mean), and most where the defect rearranges the film widely. Nine more had saddles whose filled level lay over r²SCAN's conduction edge or within 0.3 eV of it, and at least four of those ionised. Even with their electrons kept at the defect, the nine fell by 25% on average (17% in HSE06 at those structures), and two by over 75%. At the same structures, 31 r²SCAN barriers differed in VASP by 0.05 eV (root mean square; 6%). Against the RPA at the same structures, 36 barriers of defects with H were on average 12% lower in r²SCAN, and 7 to 8% in HSE06 and DD-PBE0, while HISS's scattered by 12%. For 24 of bare vacancies, the root mean square difference was 5% in HSE06 and DD-PBE0, 10% in r²SCAN and 14% in HISS."}, "lab_check": {"levels": "We found no measured thermodynamic level or formation energy of this defect in an amorphous film, so those and their trends with composition are unchecked. In crystalline ZnO, r²SCAN makes H on an O site a shallow donor, as is observed. Five of hydrogen's harmonic wavenumbers in crystalline ZnO and In₂O₃ were 5.3% from measured ones in r²SCAN (root mean square, with the stretches' anharmonicity taken out), which just misses our bar of 5%. This defect's two were 8% low and 5% high. HSE06's gap of amorphous InGaZnO₄ is 21% under measured ones, and DD-PBE0's and HISS's are 8 to 9% over.", "hops": "We found no measured barrier or rate that is known to be this defect's, so these values are unchecked. Models of films' anneals and transistors' drift that were built on like calculations have missed their tests against measurements."}, "density_g/cm³": 5.26, "sites": "24 in 8 cells, each chosen at random, apart from its cell's others", "mean_gap_eV": {"r²SCAN": 2.41, "HSE06": 3.57, "DD-PBE0": 4.86, "HISS": 4.62, "HSE06, relaxed": 3.6}, "sites_that_trap_no_further_electrons_in_r²SCAN,_which_alone_searched_them": 0, "other_sites_by_their_stable_charge_at_the_conduction_edge,_before_any_hop": {"r²SCAN": {"+1": 20, "−1": 4}, "HSE06": {"+1": 13, "−1": 11}, "DD-PBE0": {"−1": 22, "+1": 2}, "HISS": {"−1": 21, "+1": 3}, "HSE06, relaxed": {"−1": 14, "+1": 10}}, "the level (+1/−1) from the conduction edge, in eV": {"sites": 24, "mean": {"r²SCAN": 0.25, "HSE06": 0.0, "DD-PBE0": -0.53, "HISS": -0.37, "HSE06, relaxed": -0.03}, "standard_deviation": {"r²SCAN": 0.29, "HSE06": 0.3, "DD-PBE0": 0.31, "HISS": 0.33, "HSE06, relaxed": 0.3}, "least": {"r²SCAN": -0.29, "HSE06": -0.57, "DD-PBE0": -1.09, "HISS": -0.95, "HSE06, relaxed": -0.59}, "most": {"r²SCAN": 0.75, "HSE06": 0.54, "DD-PBE0": 0.06, "HISS": 0.28, "HSE06, relaxed": 0.49}}, "the level (+1/−1) from the conduction edge once each charge has made the most downhill of its lowest few hops, if any, in eV": {"sites": 24, "mean": {"r²SCAN": 0.3, "HSE06": 0.06, "DD-PBE0": -0.47, "HISS": -0.31, "HSE06, relaxed": 0.03}, "standard_deviation": {"r²SCAN": 0.26, "HSE06": 0.27, "DD-PBE0": 0.28, "HISS": 0.31, "HSE06, relaxed": 0.26}, "least": {"r²SCAN": -0.19, "HSE06": -0.47, "DD-PBE0": -1.03, "HISS": -0.91, "HSE06, relaxed": -0.49}, "most": {"r²SCAN": 0.75, "HSE06": 0.54, "DD-PBE0": 0.06, "HISS": 0.28, "HSE06, relaxed": 0.49}}, "the formation energy at charge +1, in eV": {"sites": 24, "mean": {"r²SCAN": 4.13, "HSE06": 4.25, "DD-PBE0": 4.85, "HISS": 4.92, "HSE06, relaxed": 4.28}, "standard_deviation": {"r²SCAN": 0.37, "HSE06": 0.4, "DD-PBE0": 0.43, "HISS": 0.47, "HSE06, relaxed": 0.4}, "least": {"r²SCAN": 3.52, "HSE06": 3.58, "DD-PBE0": 4.14, "HISS": 4.19, "HSE06, relaxed": 3.6}, "most": {"r²SCAN": 4.97, "HSE06": 5.16, "DD-PBE0": 5.82, "HISS": 6.0, "HSE06, relaxed": 5.17}}, "the formation energy at charge −1, in eV": {"sites": 24, "mean": {"r²SCAN": 4.63, "HSE06": 4.24, "DD-PBE0": 3.8, "HISS": 4.19, "HSE06, relaxed": 4.21}, "standard_deviation": {"r²SCAN": 0.44, "HSE06": 0.44, "DD-PBE0": 0.45, "HISS": 0.49, "HSE06, relaxed": 0.44}, "least": {"r²SCAN": 3.7, "HSE06": 3.33, "DD-PBE0": 2.9, "HISS": 3.29, "HSE06, relaxed": 3.31}, "most": {"r²SCAN": 5.35, "HSE06": 4.97, "DD-PBE0": 4.58, "HISS": 5.04, "HSE06, relaxed": 4.93}}, "the trapped electrons' Kohn–Sham level, where it's the highest filled one, at charge −1, from the conduction edge, in eV": {"sites": 23, "mean": {"r²SCAN": -1.31, "HSE06": -2.07, "DD-PBE0": -3.22, "HISS": -2.77, "HSE06, relaxed": -2.09}, "standard_deviation": {"r²SCAN": 0.46, "HSE06": 0.5, "DD-PBE0": 0.52, "HISS": 0.55, "HSE06, relaxed": 0.46}, "least": {"r²SCAN": -1.84, "HSE06": -2.71, "DD-PBE0": -3.89, "HISS": -3.48, "HSE06, relaxed": -2.73}, "most": {"r²SCAN": -0.32, "HSE06": -0.95, "DD-PBE0": -2.05, "HISS": -1.52, "HSE06, relaxed": -1.17}, "note": "It leaves out any site whose level is buried in the valence band in one of these methods, and so may be too shallow."}, "the energy of filling the same site's vacancy from H₂, from charge 0 to +1, for each H and with electrons at the conduction edge, in eV": {"sites": 21, "mean": {"r²SCAN": -0.06, "HSE06": 0.25, "DD-PBE0": 0.74, "HISS": 0.55, "HSE06, relaxed": 0.28}, "standard_deviation": {"r²SCAN": 0.31, "HSE06": 0.33, "DD-PBE0": 0.35, "HISS": 0.4, "HSE06, relaxed": 0.33}, "least": {"r²SCAN": -0.71, "HSE06": -0.45, "DD-PBE0": 0.0, "HISS": -0.27, "HSE06, relaxed": -0.41}, "most": {"r²SCAN": 0.52, "HSE06": 0.89, "DD-PBE0": 1.48, "HISS": 1.46, "HSE06, relaxed": 0.91}}, "the energy of filling the same site's vacancy from H₂, from charge +2 to +1, for each H and with electrons at the conduction edge, in eV": {"sites": 20, "mean": {"r²SCAN": -1.06, "HSE06": -1.26, "DD-PBE0": -1.82, "HISS": -1.71, "HSE06, relaxed": -1.29}, "standard_deviation": {"r²SCAN": 0.5, "HSE06": 0.49, "DD-PBE0": 0.49, "HISS": 0.51, "HSE06, relaxed": 0.5}, "least": {"r²SCAN": -1.98, "HSE06": -2.22, "DD-PBE0": -2.8, "HISS": -2.72, "HSE06, relaxed": -2.23}, "most": {"r²SCAN": -0.42, "HSE06": -0.6, "DD-PBE0": -1.15, "HISS": -0.97, "HSE06, relaxed": -0.61}}, "the barrier of the lowest hop found at charge +1 (from H on metal to a hydroxyl), in eV": {"sites": 24, "mean": {"r²SCAN": 1.36, "HSE06": 1.38, "DD-PBE0": 1.43, "HISS": 1.54, "HSE06, relaxed": 1.38}, "standard_deviation": {"r²SCAN": 0.34, "HSE06": 0.34, "DD-PBE0": 0.35, "HISS": 0.39, "HSE06, relaxed": 0.34}, "least": {"r²SCAN": 0.41, "HSE06": 0.41, "DD-PBE0": 0.45, "HISS": 0.53, "HSE06, relaxed": 0.41}, "most": {"r²SCAN": 2.14, "HSE06": 2.18, "DD-PBE0": 2.25, "HISS": 2.38, "HSE06, relaxed": 2.18}}, "log10 of the rate per second of the lowest hop found at charge +1 (from H on metal to a hydroxyl), at 100 °C": {"sites": 23, "mean": {"r²SCAN": -4.2, "HSE06": -4.4, "DD-PBE0": -5.1, "HISS": -6.5, "HSE06, relaxed": -4.4}, "standard_deviation": {"r²SCAN": 4.6, "HSE06": 4.5, "DD-PBE0": 4.6, "HISS": 5.1, "HSE06, relaxed": 4.5}}, "log10 of the rate per second of the lowest hop found at charge +1 (from H on metal to a hydroxyl), at 250 °C": {"sites": 23, "mean": {"r²SCAN": 0.7, "HSE06": 0.5, "DD-PBE0": 0.0, "HISS": -0.9, "HSE06, relaxed": 0.5}, "standard_deviation": {"r²SCAN": 3.3, "HSE06": 3.2, "DD-PBE0": 3.2, "HISS": 3.6, "HSE06, relaxed": 3.2}}, "log10 of the rate per second of the lowest hop found at charge +1 (from H on metal to a hydroxyl), at 400 °C": {"sites": 23, "mean": {"r²SCAN": 3.5, "HSE06": 3.3, "DD-PBE0": 2.9, "HISS": 2.2, "HSE06, relaxed": 3.3}, "standard_deviation": {"r²SCAN": 2.5, "HSE06": 2.4, "DD-PBE0": 2.5, "HISS": 2.7, "HSE06, relaxed": 2.4}}, "the barrier of the lowest hop found at charge +1 (H moves among the metals), in eV": {"sites": 21, "mean": {"r²SCAN": 1.61, "HSE06": 1.63, "DD-PBE0": 1.66, "HISS": 1.75, "HSE06, relaxed": 1.64}, "standard_deviation": {"r²SCAN": 0.58, "HSE06": 0.59, "DD-PBE0": 0.6, "HISS": 0.64, "HSE06, relaxed": 0.59}, "least": {"r²SCAN": 0.77, "HSE06": 0.77, "DD-PBE0": 0.77, "HISS": 0.8, "HSE06, relaxed": 0.79}, "most": {"r²SCAN": 2.52, "HSE06": 2.6, "DD-PBE0": 2.67, "HISS": 2.86, "HSE06, relaxed": 2.6}}, "log10 of the rate per second of the lowest hop found at charge +1 (H moves among the metals), at 100 °C": {"sites": 21, "mean": {"r²SCAN": -8.1, "HSE06": -8.4, "DD-PBE0": -8.8, "HISS": -10.0, "HSE06, relaxed": -8.4}, "standard_deviation": {"r²SCAN": 7.2, "HSE06": 7.4, "DD-PBE0": 7.6, "HISS": 8.0, "HSE06, relaxed": 7.4}}, "log10 of the rate per second of the lowest hop found at charge +1 (H moves among the metals), at 250 °C": {"sites": 21, "mean": {"r²SCAN": -2.0, "HSE06": -2.2, "DD-PBE0": -2.5, "HISS": -3.3, "HSE06, relaxed": -2.2}, "standard_deviation": {"r²SCAN": 5.0, "HSE06": 5.2, "DD-PBE0": 5.3, "HISS": 5.6, "HSE06, relaxed": 5.2}}, "log10 of the rate per second of the lowest hop found at charge +1 (H moves among the metals), at 400 °C": {"sites": 21, "mean": {"r²SCAN": 1.4, "HSE06": 1.3, "DD-PBE0": 1.1, "HISS": 0.4, "HSE06, relaxed": 1.3}, "standard_deviation": {"r²SCAN": 3.8, "HSE06": 3.9, "DD-PBE0": 4.0, "HISS": 4.2, "HSE06, relaxed": 3.9}}}